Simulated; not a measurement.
{"formula": "BaF2", "space_group": "Fm-3m", "property": "the electronic and static permittivities, Born charges and optical vibrations at Γ", "method": {"name": "the dielectric response, starting from the crystal as relaxed in revPBE+D3", "program": "our DFT code", "run_in": "revPBE+D3", "as_run": ["Our DFT code calculated the response to a field and the vibrations at Γ by perturbation theory in revPBE+D3, for the relaxed crystal."], "by_quantity": ["birefringence: revPBE+D3, of the electrons alone, at long wavelengths; in size", "refractive index: revPBE+D3, of the electrons alone, at long wavelengths"], "in_general": "Perturbation theory gives the electronic permittivity and, except in most magnets, the Born charges. Where it can't take the ground state's functional, another stands in. Harmonic vibrations give the ions' part. Against measurements, r²SCAN's electronic permittivity was typically 5% off (HSE06's 2%), at worst 31% high or 66% low, and the top frequency 3%. Across 120 crystals, r²SCAN's static permittivity was typically 4% off below 20, and 21% above. Our DFT code gives the electrons' response and force constants. A repeat uses VASP. Our own scripts take slopes where runs give only forces or Berry phases, impose symmetry and sum rules, find the modes, and apply Gonze and Lee's formulas."}, "notes": ["Our DFT code calculated the response to a field and the vibrations at Γ by perturbation theory in revPBE+D3, for the relaxed crystal."], "values": {"electronic_permittivity": 2.32, "static_permittivity": 9.2, "refractive_index": 1.522, "birefringence": 0, "lowest_optical_vibration_at_Γ_in_cm⁻¹": 163, "highest_vibration_at_Γ_without_the_longitudinal_shift_in_cm⁻¹": 231, "highest_vibration_at_Γ_with_the_longitudinal_shift_in_cm⁻¹": 324}, "structure": {"cell": {"a": 6.255}, "sites": [["Ba", "4a", 0, 0, 0], ["F", "8c", 0.25, 0.25, 0.25]], "relaxed_in": "revPBE+D3", "starting_structure": "a measured one from the Crystallography Open Database"}, "notes_on_the_results": {"notes": ["Electronic permittivity ε∞, with the ions held: 2.32. Well below the gap and above the vibrations, the mean gives a refractive index of 1.522.", "Born charges in e, as means over directions: Ba +2.60, F −1.30.", "Static permittivity, with the ions free and the cell held: 9.19. The ions' part comes from the vibration at 163 cm⁻¹, whose kinetic energy is 78% F and 22% Ba.", "Optical vibrations at Γ, without the longitudinal shift, in cm⁻¹: 163* (×3), 231 (×3). Those marked * are infrared-active. The lowest one's kinetic energy is 78% F and 22% Ba, and the highest one's 100% F. With the field that a long polar wave brings, the highest frequency in any direction is 324 cm⁻¹, and that vibration's kinetic energy is 78% F and 22% Ba."]}, "run_times": {"this_calculation": ["Our DFT code, revPBE+D3 DFPT Γ-point phonons, permittivity and Born charges with their ground state (3 atoms, 5×5×5 k-mesh): 4 s on 4 vCPUs (AMD EPYC)."]}}